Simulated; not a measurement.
{"formula": "PbTe", "space_group": "Fm-3m", "property": "point defect", "of": {"defect": "F on Te's site"}, "method": {"name": "HSE06 supercell at one k-point, with the atoms relaxed from where r²SCAN+rVV10 left them after a search in PBEsol, and corrected for its size, with r²SCAN+rVV10's changes of energy in a larger supercell of 128 atoms", "program": "VASP 6.6.1, with our DFT code for the band gap and the permittivities, our DFT code for the step to the valence-band top, and pydefect 0.10.1 for the correction", "known_error": "Twenty donors' levels were 0.13 eV from measured ones on average, but the eight deeper than 0.1 eV were 0.3 off and the worst 1.2; those tests had no larger supercell and no relaxation in the hybrid. Any check of this hybrid's levels against measurement, here or in the notes, used r²SCAN's step from the supercell's highest filled level to the valence-band top. None was repeated with the hybrid's own step, which is used here. That step is calculated in our DFT code, and is taken to be the same in VASP."}, "notes": ["Charges from +1 to −1 were calculated, in a supercell of 54 atoms whose images lie 13.8 Å apart. There, at one mean-value k-point, away from Γ, VASP relaxed eight defect structures with PBEsol, and then, with r²SCAN+rVV10, the best at each charge that the defect held. A relaxation stops, often at its first step in the second functional, once it is predicted to gain under 4 meV more in the first or 8 meV in the second, and that gain is counted. One that runs out of steps may have up to 50 meV left. The size correction (after Kumagai and Oba) uses a static permittivity of over 200.", "Only the nearest neighbours are listed, so longer bonds may be left out.", "The remaining notes are on the crystal's structure and ground state.", "The ground state's two gaps alone don't show whether spin–orbit coupling has inverted the bands.", "Without spin–orbit coupling, the gap in r²SCAN+rVV10 of a compound of Pb, Bi or Po can be far wider than the real one, as it is in PbTe and Bi₂Te₃.", "With spin–orbit coupling a gap in r²SCAN+rVV10 is usually too narrow, unless the bands are inverted, so it needn't be nearer the real one than the gap without."], "caution": "Some of these results are doubtful; see the notes after them.", "structure": {"cell": {"a": 6.492}, "sites": [["Pb", "4a", 0, 0, 0], ["Te", "4b", 0.5, 0.5, 0.5]], "relaxed_in": "r²SCAN+rVV10", "starting_structure": "a measured one from the Crystallography Open Database"}, "values": {"host_band_gap_eV": 1.15, "stable_charges": [1, -1], "further_charges_may_be_stable": true, "transition_levels": [{"charges": "+1/-1", "above_valence_band_eV": 1.07, "below_conduction_band_eV": 0.08}]}, "ground_state": {"method": "r²SCAN+rVV10", "program": "our DFT code", "energy_above_hull_meV_per_atom": 0, "magnetic_order": "none"}, "notes_on_the_results": {"notes": ["VASP then relaxed the perfect cell and two of the defect's structures in HSE06, on the same lattice but without dispersion forces. The perfect cell's atoms hardly moved. The valence-band top is the perfect cell's highest level, moved by HSE06's own step from its k-point to the true top, and the gap of 1.1 eV is HSE06's by our DFT code. These values leave out spin–orbit coupling, which narrows the ground state's gap by 0.93 eV. The step from the perfect cell's highest filled level to the valence-band top is 0.33 eV, by two HSE06 runs in our DFT code on r²SCAN+rVV10's structures: the perfect supercell at its one k-point, and the crystal's own cell on a k-mesh. Having only one k-point shifts that level, usually downwards through the exact exchange, and counting the step from it cancels that error.", "With r²SCAN+rVV10, VASP also relaxed the states that are stable or nearly so in a larger supercell, of 128 atoms whose images lie 18.4 Å apart, and corrected them likewise. That changed their energies by −0.01 eV at +1 and +0.27 eV at −1. HSE06 wasn't run in that cell, and its energies at those charges are given the same changes. A still larger cell might move a level by up to as much again, either way.", "As the Fermi level rises through the gap, the defect's charge goes from +1 to −1. (+1/−1) lies 1.07 eV above the valence-band top and 0.08 eV below the conduction-band bottom. It takes more than one electron at once, but there the charge 0 lies 0.08 eV higher by a hydrogen-like estimate, so near that a negative U isn't shown.", "Counting from the valence-band top, the study from r²SCAN+rVV10's energies, in the same gap, has (+1/−1) at 1.02 eV.", "At a charge of +1, it has 3 Pb at 2.48 to 2.87 Å, where Te had 6 Pb at 3.25 Å (of which 3 Pb are now 4.11 to 4.27 Å away), and lies 1.1 Å off the site. At a charge of −1, it has 3 Pb at 2.47 to 2.60 Å, where Te had 6 Pb at 3.25 Å (of which 3 Pb are now 3.81 to 4.09 Å away), and lies 1.3 Å off the site, and one Pb atom has moved 0.9 Å towards the defect's site.", "The defect's own relaxation in HSE06 gained 0.04 eV at +1 and 0.03 eV at −1.", "The level (+1/−1) lies so near the conduction-band bottom that the charge −1 may not be stable."]}, "run_times": {"this_property": ["Our DFT code, r²SCAN single point, 2 runs (2 atoms): 3 s (8×8×8 k-mesh) and 6 s (5×5×5 k-mesh) on 4 vCPUs (Intel Xeon).", "Our DFT code, r²SCAN single point with band energies, 3 runs (2 atoms): from 3 s (5×5×5 k-mesh, bands at 47 k-points) to 5 s (5×5×5 k-mesh, bands at 13 k-points) on 4 vCPUs, summing to 12 s.", "Our DFT code, HSE06 single point with band energies (2 atoms, 6×6×6 k-mesh, bands at 1 k-point): 8 s on 16 vCPUs (AMD EPYC).", "Our DFT code, r²SCAN DFPT Γ-point phonons, permittivity and Born charges with their ground state (2 atoms, 7×7×7 k-mesh, 11×11×11 k-mesh for the density and further k-points of its own for the field's response): 38 s on 4 vCPUs (AMD EPYC).", "Our DFT code, r²SCAN DFPT Γ-point phonons with their ground state (2 atoms, 11×11×11 k-mesh): 12 s on 4 vCPUs (AMD EPYC).", "pydefect, finite-size charge corrections, 11 runs: 2 to 3 s each on 4 vCPUs, summing to 25 s.", "Our DFT code, HSE06 single point of the perfect supercell for the step to the valence-band top (54 atoms, 1 k-point): 22 s on 16 vCPUs (Intel Xeon).", "Our DFT code, HSE06 single point with band edges for the step to the valence-band top (2 atoms, 392 k-points): 8 s on 16 vCPUs (Intel Xeon).", "Its runs, timed or not, include those on the perfect crystal, and the semilocal search for the defect's structures."]}}